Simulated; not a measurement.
{"formula": "PaCu4Ag", "space_group": "F-43m", "property": "band gap", "method": {"name": "HSE06, without phonons or spin–orbit coupling, but for the values that name the coupling", "program": "dft", "known_error": "In our three tests on gaps that end in an empty f level, HSE06 without spin–orbit coupling lay 0 to 1.1 eV above the measured optical gap."}, "notes": ["The change that spin–orbit coupling makes to the gap is from HSE06 made self-consistent with it.", "The remaining notes are on the crystal's structure and ground state.", "Few compounds of Pa have been made, so a missing competing phase is likelier than usual.", "The ground state's two gaps alone don't show whether spin–orbit coupling has inverted the bands."], "caution": "Some of these results are doubtful; see the notes after them.", "structure": {"cell": {"a": 7.1}, "sites": [["Pa", "4a", 0, 0, 0], ["Cu", "16e", 0.6236, 0.6236, 0.6236], ["Ag", "4c", 0.25, 0.25, 0.25]], "relaxed_in": "r²SCAN", "starting_structure": "a calculated one from the Open Quantum Materials Database"}, "values": {"band_gap_eV": 0.6, "gap_type": "indirect", "valence_top_at": "W", "conduction_bottom_at": "Γ", "least_direct_gap_eV": 0.8, "least_direct_gap_at": "W", "band_gap_with_spin_orbit_eV": 0.48, "least_direct_gap_with_spin_orbit_eV": 0.56}, "ground_state": {"method": "r²SCAN", "program": "dft", "energy_above_hull_meV_per_atom": 0, "band_gap_eV": 0.43, "band_gap_with_spin_orbit_eV": 0.2, "magnetic_order": "none"}, "notes_on_the_results": {"notes": ["In so narrow a gap the coupling may have inverted the bands, which this calculation doesn't check."]}, "run_times": {"this_property": ["HSE06 single point with band energies (6 atoms, 6×6×6 k-mesh, bands at 2 k-points): 44 s on 16 vCPUs (Intel Xeon).", "HSE06+SOC single point with band energies, 2 runs (6 atoms, 6×6×6 k-mesh): 4.9 min (bands at 2 k-points) and 6.1 min (bands at 3 k-points) on 16 vCPUs (Intel Xeon).", "Together these used 3.1 vCPU-hours."]}}